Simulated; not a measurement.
{"formula": "La2CuAlS5", "space_group": "Cmc2_1", "property": "spin–orbit splittings at the band edges", "method": {"name": "r²SCAN with spin–orbit coupling", "program": "dft", "known_error": "In our tests on 11 semiconductors with no atom heavier than tellurium, r²SCAN's split-off energies were typically 5% under the measured ones (in Carrier and Wei, arXiv:cond-mat/0403409), while its gaps are usually too narrow, and its spin splittings have had only one test against measurement (Sakano et al., arXiv:1205.3005)."}, "notes": ["The bands, and so the gap, were made self-consistent with spin–orbit coupling, with no atom moved.", "Coordinates of k are in the reciprocal axes of the conventional cell.", "The remaining notes are on the crystal's structure and ground state.", "r²SCAN puts Cu's and Ag's filled d levels too high, so such a compound's gap is typically 0.6 to 1.1 eV too narrow, and can close."], "values": {"r²SCAN_gap_without_the_coupling_eV": 1.36, "r²SCAN_gap_with_the_coupling_eV": 1.36, "valence_top_at": "near k = (0.03, 0, 0)", "conduction_bottom_at": "zone-boundary point k = (0, 1, 0)", "valence_spin_splitting_meV": 9, "valence_spin_splitting_coefficient_α_eV_Å": 0.11, "conduction_spin_splitting_meV": 0, "conduction_spin_splitting_coefficient_α_eV_Å": "under 0.05"}, "structure": {"cell": {"a": 3.991, "b": 17.136, "c": 11.165}, "sites": [["La", "4a", 0, 0.1146, 0], ["La", "4a", 0, 0.12, 0.3807], ["Cu", "4a", 0, 0.2436, 0.5925], ["Al", "4a", 0, 0.4058, 0.2127], ["S", "4a", 0, 0.0414, 0.6376], ["S", "4a", 0, 0.3057, 0.3497], ["S", "4a", 0, 0.3107, 0.0467], ["S", "4a", 0, 0.3573, 0.6876], ["S", "4a", 0, 0.4915, 0.3892]], "relaxed_in": "r²SCAN", "starting_structure": "a calculated one from the Alexandria database"}, "ground_state": {"method": "r²SCAN", "program": "dft", "energy_above_hull_meV_per_atom": 41, "magnetic_order": "none"}, "notes_on_the_results": {"notes": ["Without the coupling, neither edge is a threefold level that lies clear of the other bands, so no split-off energy is given.", "Spins at the valence edge: the band's two branches lie 9.1 meV apart. The edge lies 0.044 Å⁻¹ from Γ, where time reversal makes them meet, and 3.2 meV higher than the band there. Near Γ they part by 2αk, with a linear coefficient α of 0.11 eV Å along [1 0 0], 0.05 along [0 1 0], and next to nothing at right angles to both. The spins turn the opposite way to k as k goes round the point, in Dresselhaus's pattern. Their component along any one axis makes up at most 83% of their squared length, with each direction of k weighted by its splitting squared. Rashba's pattern makes up 12% of the spins' squared length, with the same weights.", "Spins at the conduction edge: the band's two branches lie within 1 meV of each other. Near the zone-boundary point k = (0, 1, 0) they have no splitting that is linear in k, or one with a coefficient under 0.05 eV Å. The fit gives about 0.015, which is too small to be resolved here."]}, "run_times": {"this_property": ["r²SCAN+SOC single point with band energies (18 atoms, 24 k-points, with a search for the band edges over many further k-points): 1.7 min on 16 vCPUs (AMD EPYC)."]}}